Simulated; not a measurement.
{"formula": "TbMn6Ge6", "space_group": "P6/mmm", "property": "phonon-limited electrical resistivity", "method": {"name": "Harmonic phonons and their coupling to each spin's electrons by linear response in PBEsol, without spin–orbit coupling, and then the Boltzmann equation with the spins held in the ground state's order, whose result our own script scales to the converged plasma energies", "program": "our DFT code", "known_error": "It leaves out magnons and disorder of the spins, and in our tests it gave 0.24 to 0.79 times the measured resistivities of seven magnets that are ordered at 300 K, and Fe's current a polarisation of 21%, against 77% measured in a film (arXiv:2412.20531), but no crystal in those tests has 4f moments."}, "notes": ["The mesh of phonons stands for a supercell 15 Å wide.", "The resistivity that is given without an axis is the inverse of the conductivity's mean over directions, any mean free path is a mean too, and each plasma energy a root mean square.", "Magnons and disorder of the spins are left out. They add to the resistivity and mix the two spins' currents, the more so the nearer the ordering temperature is, which isn't calculated here. The 4f electrons of Tb are held in the core, so their moments neither scatter the carriers here nor count in telling which spin is the majority.", "A magnet's phonons are interpolated plainly, with no correction from the mesh for the Fermi surface, which can put λ a fifth or more off.", "These numbers are for spins that are held in order, which can itself make directions differ. If the real crystal orders only below 300 K, or not at all, then at 300 K its current isn't polarised, and any disordered moments may scatter more than the phonons do.", "It's in PBEsol since we don't run r²SCAN's linear response on magnets.", "The remaining notes are on the crystal's structure and ground state.", "Tb is calculated as trivalent, with its 4f electrons held in the core, so their moment and levels are left out. Its PAW file is pslibrary's, regenerated with an added f projector that was set by agreement with VASP.", "r²SCAN can give a metal moments that are too large, or that the real one lacks, and can choose the wrong order."], "caution": "Some of these results are doubtful; see the notes after them.", "structure": {"cell": {"a": 5.185, "c": 8.147}, "sites": [["Tb", "1a", 0, 0, 0], ["Mn", "6i", 0.5, 0, 0.2517], ["Ge", "2c", "1/3", "2/3", 0], ["Ge", "2d", "1/3", "2/3", 0.5], ["Ge", "2e", 0, 0, 0.3448]], "relaxed_in": "r²SCAN", "starting_structure": "a calculated one from the Materials Project"}, "values": {"resistivity_300K_microohm_cm": 72, "resistivity_by_axis_300K_microohm_cm": {"a": 62, "c": 100}, "current_weighted_mean_free_path_300K_nm": 8.9, "size_of_the_currents_spin_polarisation_percent": 0, "carriers_by_spin": {"each": {"plasma_energy_eV": 1.1, "states_at_fermi_level_per_eV_per_atom": 0.17, "electron_phonon_coupling_lambda": 0.16, "transport_electron_phonon_coupling": 0.15}}}, "ground_state": {"method": "r²SCAN", "program": "our DFT code", "energy_above_hull_meV_per_atom": 38, "magnetic_order_without_4f_moments": "antiferromagnetic"}, "notes_on_the_results": {"notes": ["The values aren't for the structure given, but for the one to which it relaxes again in PBEsol, where its volume is 4.6% smaller. The moments within its atoms' spheres are 23% below the ground state's.", "The two spins conduct alike along every direction, so the current isn't polarised.", "Any mean free path isn't scaled to the converged plasma energies, and its convergence wasn't checked. With an eighth of the points on the mesh for the Fermi surface, the resistivity differs by up to 28%. For a spin that carries much of the current, the density of states on the mesh for the Fermi surface is 6% below the converged one, so λ is probably about as much too low. The phonons' own mesh wasn't refined. The phonons were calculated directly at none of the wavevectors that would double the magnetic cell, so an instability there could be missed."]}, "run_times": {"this_property": ["Our DFT code, PBEsol single point (26 atoms, 50 k-points, spin-polarised): 99 s on 4 vCPUs (Intel Xeon).", "Our DFT code, PBEsol single point (26 atoms, 300 k-points, spin-polarised): 19 s on 16 vCPUs (AMD EPYC).", "Our DFT code, PBEsol relaxation (26 atoms, 147 k-points, spin-polarised, 6 steps): 62 s on 16 vCPUs (AMD EPYC).", "Our DFT code, PBEsol DFPT electron–phonon coupling with its ground state and Boltzmann resistivity (26 atoms, 72 k-points, 9-point q-mesh, 1,944-point fine k- and q-mesh, spin-polarised): 12 h on 60 vCPUs (Intel Xeon).", "Together these used 739 vCPU-hours."]}}